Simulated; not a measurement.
{"material": "amorphous Zr₅₃Hf₂₆La₂₁ oxide", "family": "amorphous high-κ oxides", "design": {"base": "Zr", "second": "La", "second_percent": 21, "third": "Hf", "third_percent": 26, "fourth": null, "fourth_percent": 0, "nitrogen": 0}, "nominal_atomic_percent": {"Hf": 8.98, "La": 7.25, "O": 65.46, "Zr": 18.31}, "method": "One cell of this glass, which learned potentials quenched from the melt and DFT then relaxed. One cell's values scatter about the glass's. Springs kept the hot anions from pairing. So fast a quench leaves more disorder than a real glass has, and the composition may really crystallise or unmix. VASP then calculated the cells in r²SCAN+rVV10 at one k-point, without spin. A cell counts as relaxed if no force is over 0.15 eV/Å. A learned potential proposes how the ions follow a strain or a field, and directions in which it slides are pinned. That can leave one cell's modulus a fifth too high. The moduli are Voigt's averages, an upper bound. Neighbours are counted within 1.32 times the cation's usual distance to its three nearest anions, and their means are over the cations. The mean bond length averages each kind of bond's median. The formation energy is from the elements' crystals and molecules, whose runs had their own cutoff and k-meshes, with no correction. The electrons' responses are plain r²SCAN's. The spectrum is of independent electrons on a finer mesh, with the empty bands raised by HSE06's shift. Tauc's line is fitted where α is 30,000 to 200,000 per cm, and no gap is given where it ends well below the cells' lowest transitions. The index is at 633 nm, from ε∞ in a finite field, with that spectrum's dispersion.", "check_against_measurements": {"summary": "Against measurements on dense films and bulk glasses of oxides and oxynitrides, this method's mean error, and its root-mean-square error in a change, were: density 1% low and 5% (45 cases); Young's modulus 18% low and 21% (29 cases); index 1% high and 3% (34 cases); dielectric constant κ 3% low and 37% (76 cases); Tauc gap 13% low and 23% (31 cases, and 1 with no value). Over amorphous materials of all sorts, they were 1% high and 2% for 50 bond lengths, and 1% high and 13% for 53 coordination numbers. No formation energy or thermal conductivity was compared.", "properties": {"density": {"bar": "met", "least_change_taken_as_resolved": "12%"}, "Young's modulus": {"bar": "missed, with an error in a change of 21% (23% among films), against a bar of 11% and 64% for predicting no change", "least_change_taken_as_resolved": "26%"}, "refractive index": {"bar": "missed, with an error in a change of 4.1% among films, against a bar of 3.5% and 19% for predicting no change", "least_change_taken_as_resolved": "7%"}, "dielectric constant κ": {"bar": "missed, with an error in a change of 37% (45% among films), against a bar of 15% and 90% for predicting no change", "least_change_taken_as_resolved": "57%"}, "Tauc gap": {"bar": "missed, with an error in a change of 23%, against a bar of 9% and 39% for predicting no change", "least_change_taken_as_resolved": "26%"}, "mean bond length": {"bar": "missed, with an error in a change of 2.7% among films, against a bar of 2% and 22% for predicting no change", "least_change_taken_as_resolved": "4%"}, "mean coordination number": {"bar": "missed, with an error in a change of 13% (15% among films), against a bar of 10% and 69% for predicting no change", "least_change_taken_as_resolved": "17%"}}}, "known_limit": "In the comparison with measurements, five of nine films with much La or Zr had a calculated κ of 1.6 to 1.8 times the measured one, though two of LaLuO₃ had a third too little. So a rise in κ that comes from adding either may not be real.", "atoms_in_the_cell": {"Hf": 9, "La": 8, "O": 66, "Zr": 18}, "density_g_per_cm3": 6.777, "youngs_modulus_gpa": 137.778, "mean_coordination": 6.686, "mean_bond_length_angstrom": 2.237, "formation_energy_ev_per_atom": -3.747, "static_dielectric_constant": 22.439, "refractive_index": 2.139, "tauc_gap_ev": 5.243, "bulk_modulus_gpa": 123.599, "shear_modulus_gpa": 52.418, "electronic_dielectric_constant": 4.432, "hse06_gap_between_levels_at_gamma_ev": 4.978, "failures": [], "structure_from_the_learned_potential": {"cubic_cell_side_angstrom": 11.035, "positions_angstrom": {"Hf": [[9.732, 1.258, 2.828], [5.689, 6.893, 2.906], [1.694, 0.032, 0.658], [5.935, 3.36, 0.753], [1.694, 0.979, 4.042], [3.557, 2.375, 9.643], [3.408, 9.815, 8.6], [7.704, 9.636, 2.919], [4.622, 6.963, 8.08]], "La": [[6.783, 1.303, 8.354], [5.448, 10.214, 0.368], [5.268, 9.653, 5.512], [9.369, 3.697, 5.981], [1.043, 3.612, 1.274], [10.709, 7.48, 2.714], [0.255, 1.142, 8.36], [8.08, 6.749, 0.3]], "O": [[2.78, 5.281, 1.976], [5.5, 5.408, 1.425], [1.565, 5.603, 10.666], [9.668, 8.376, 0.606], [7.708, 6.958, 9.034], [7.284, 3.286, 7.194], [2.971, 5.995, 7.201], [7.804, 4.407, 0.912], [1.538, 8.179, 3.848], [7.437, 10.451, 6.872], [2.177, 2.775, 3.306], [1.426, 9.051, 8.779], [8.852, 10.787, 1.645], [0.22, 4.521, 7.092], [3.477, 8.51, 6.932], [5.47, 5.254, 7.265], [8.923, 1.243, 9.803], [7.867, 5.566, 6.387], [10.93, 6.888, 9.11], [9.938, 3.037, 3.842], [9.416, 1.411, 6.851], [8.178, 0.467, 4.095], [3.233, 10.186, 10.64], [5.179, 1.479, 10.597], [4.752, 10.908, 7.446], [2.189, 5.352, 4.779], [4.1, 7.944, 4.103], [6.121, 7.86, 6.906], [1.724, 2.088, 6.036], [2.631, 0.761, 8.402], [6.848, 8.457, 1.516], [4.042, 3.872, 10.913], [6.912, 3.398, 9.856], [10.982, 3.151, 10.147], [10.808, 0.432, 4.423], [5.421, 5.931, 9.724], [5.207, 8.87, 9.108], [4.271, 7.702, 1.432], [9.762, 2.795, 1.428], [2.749, 10.719, 2.462], [3.204, 0.078, 5.048], [4.69, 2.538, 7.987], [3.232, 7.344, 9.751], [3.885, 3.468, 5.568], [9.66, 5.803, 4.343], [0.142, 10.848, 10.469], [10.97, 10.303, 6.894], [6.725, 8.246, 4.224], [2.127, 3.616, 8.593], [9.174, 4.622, 9.19], [0.625, 7.4, 6.206], [5.632, 1.678, 5.436], [7.326, 3.481, 4.245], [8.948, 8.37, 6.55], [9.348, 9.251, 8.935], [0.583, 0.998, 2.119], [9.237, 8.818, 3.954], [7.256, 10.172, 9.984], [5.904, 10.685, 3.01], [7.649, 6.256, 2.938], [10.214, 5.479, 1.6], [5.208, 5.396, 4.243], [1.437, 8.562, 1.127], [2.183, 1.804, 0.033], [7.176, 1.987, 1.648], [4.933, 2.893, 2.626]], "Zr": [[9.245, 10.23, 10.692], [7.109, 5.025, 8.49], [2.178, 4.213, 6.565], [7.352, 8.832, 8.258], [3.721, 1.447, 6.506], [8.855, 4.483, 2.757], [8.931, 3.074, 10.617], [6.361, 1.651, 3.485], [3.569, 4.279, 3.493], [5.935, 3.942, 5.76], [10.768, 8.412, 7.628], [8.239, 7.06, 5.123], [2.432, 7.256, 5.542], [0.307, 4.833, 9.101], [3.894, 5.9, 0.175], [1.346, 7.692, 10.3], [9.291, 10.728, 5.85], [2.934, 8.736, 2.589]]}}, "structure_relaxed_by_dft": {"cubic_cell_side_angstrom": 10.989, "positions_angstrom": {"Hf": [[9.798, 1.266, 2.891], [5.663, 6.768, 2.971], [1.645, 10.922, 0.685], [5.723, 3.251, 0.811], [1.787, 1.037, 4.022], [3.447, 2.352, 9.623], [3.354, 9.779, 8.574], [7.876, 9.597, 2.781], [4.558, 6.923, 8.171]], "La": [[6.782, 1.295, 8.153], [5.455, 10.215, 0.314], [5.346, 9.63, 5.488], [9.325, 3.823, 5.911], [1.011, 3.538, 1.227], [0.081, 7.159, 2.758], [0.277, 1.199, 8.569], [8.577, 6.717, 0.056]], "O": [[2.468, 5.468, 2.069], [5.075, 5.176, 1.724], [1.489, 5.604, 10.624], [10.377, 7.954, 0.575], [7.295, 6.857, 9.017], [7.293, 3.426, 7.218], [2.936, 5.977, 7.232], [7.582, 4.374, 0.9], [1.702, 8.365, 3.906], [7.476, 10.366, 6.783], [2.187, 2.851, 3.262], [1.373, 8.984, 8.758], [9.158, 10.767, 1.647], [0.207, 4.544, 7.05], [3.443, 8.48, 6.961], [5.446, 5.275, 7.286], [8.944, 1.188, 9.783], [7.581, 5.498, 5.78], [10.797, 6.808, 9.04], [9.948, 3.064, 3.842], [9.33, 1.571, 6.846], [8.208, 0.389, 4.018], [3.24, 10.273, 10.547], [4.967, 1.528, 10.707], [4.792, 10.848, 7.461], [2.191, 5.388, 4.773], [4.183, 7.875, 4.184], [5.988, 7.877, 6.865], [1.798, 2.111, 5.937], [2.609, 0.751, 8.268], [7.57, 8.883, 0.914], [3.685, 3.79, 0.065], [6.773, 3.177, 9.873], [10.791, 3.162, 10.076], [10.869, 0.44, 4.483], [5.142, 5.644, 9.806], [5.155, 8.786, 9.13], [4.539, 7.789, 1.518], [9.614, 2.731, 1.453], [2.861, 10.856, 2.424], [3.291, 0.063, 5.002], [4.643, 2.559, 7.993], [3.154, 7.357, 9.834], [3.916, 3.478, 5.51], [9.698, 5.747, 4.192], [0.067, 10.594, 10.478], [10.727, 10.312, 7.138], [6.799, 8.256, 4.036], [2.04, 3.592, 8.561], [8.963, 4.713, 9.345], [0.616, 7.471, 6.15], [5.713, 1.615, 5.478], [7.297, 3.371, 4.091], [8.866, 8.184, 6.567], [9.138, 8.854, 9.175], [0.668, 1.075, 2.129], [9.367, 8.59, 3.69], [7.113, 10.381, 9.676], [5.954, 10.521, 2.88], [7.609, 6.265, 2.729], [10.167, 5.296, 1.497], [5.143, 5.385, 4.311], [1.776, 8.68, 1.18], [1.883, 1.679, 10.757], [7.034, 1.856, 1.553], [4.841, 2.742, 2.69]], "Zr": [[9.016, 10.246, 10.645], [6.853, 4.87, 8.693], [2.19, 4.207, 6.499], [7.21, 8.76, 8.234], [3.756, 1.453, 6.476], [8.747, 4.438, 2.691], [8.762, 3.032, 10.641], [6.31, 1.57, 3.46], [3.564, 4.337, 3.387], [5.972, 4.039, 5.714], [10.639, 8.336, 7.619], [8.327, 7.105, 4.913], [2.477, 7.291, 5.562], [0.302, 4.818, 9.063], [3.658, 5.888, 0.258], [1.141, 7.756, 10.357], [9.291, 10.877, 5.889], [3.15, 8.891, 2.681]]}}, "run_times": ["melt and quench on the learned potential PET-MAD-S 1.6 (with VASP's single points, to correct its pressure), 6 runs (96 to 104 atoms): 6,571 to 11,717 s each on 4 vCPUs (AMD EPYC).", "r²SCAN+rVV10 relaxation in VASP, 6 runs (96 to 104 atoms): 499 to 1,305 s each on 16 vCPUs (AMD EPYC, Intel Xeon).", "r²SCAN response to a field in VASP, 4 runs (99 to 104 atoms): 2,224 to 5,062 s each on 16 vCPUs (AMD EPYC).", "r²SCAN+rVV10 force constants in VASP, 4 runs (99 to 104 atoms): 932 to 1,712 s each on 16 vCPUs (AMD EPYC, Intel Xeon).", "r²SCAN+rVV10 elastic constants in VASP, 6 runs (96 to 104 atoms): 1,156 to 2,658 s each on 16 vCPUs (AMD EPYC, Intel Xeon).", "HSE06 levels in VASP, 4 runs (99 to 104 atoms): 320 to 590 s each on 16 vCPUs (AMD EPYC, Intel Xeon).", "r²SCAN optical spectrum in VASP, 4 runs (99 to 104 atoms): 656 to 1,487 s each on 16 vCPUs (Intel Xeon)."]}